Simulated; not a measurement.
{"formula": "HgGeS", "space_group": "Pmmn", "property": "Seebeck coefficient against doping and temperature", "of": {"carriers": "electrons"}, "method": {"name": "Boltzmann equation at a constant relaxation time, on r²SCAN's bands with spin–orbit coupling and without rVV10", "program": "The DFT code and BoltzTraP2 26.3.1", "known_error": "In our tests on six undoped semimetals at 300 K, it had the wrong sign in four, and missed the measured coefficients by 9 to 177 μV/K. In later tests with the DFT code on ScAs and WSi₂, whose bands overlap by over 1 eV, it had the right signs, and missed their small coefficients by up to 7 μV/K. Our only test on a doped crystal whose bands overlap by over 0.1 eV in r²SCAN was Cu₃SbSe₄, which is really a semiconductor, and there it missed measured coefficients by up to 340 μV/K."}, "notes": ["BoltzTraP2 interpolated the bands from 606 k-points that symmetry leaves distinct, and misses further points near the edges by about 3 meV.", "Each mass is that of one parabolic band with as many electrons and the same conductivity or Seebeck coefficient. Those are of the electrons alone, and count the undoped crystal's own among them.", "The values without an axis are for grains of all orientations side by side.", "While one sign of carrier conducts, the coefficient depends on how the relaxation time changes with energy, and not on its length. The second set of values has scattering in proportion to the density of states, which in doped crystals missed measurements by more, nearly always falling short, and sometimes had the wrong sign. Among undoped semimetals it had the measured sign in CoSi, NbP, NbAs, TaAs and ScAs, but on r²SCAN's bands not in Fe₂VAl.", "Doping only moves the Fermi level in the static crystal's bands, which is crude at 10²¹ per cm³. Phonon drag and polarons are left out, and whether the crystal can be so doped or so heated isn't calculated."], "caution": "Some of these results are doubtful; see the notes after them.", "values": {"net_doping_per_cm3": [1e+18, 1e+19, 1e+20, 1e+21], "seebeck_coefficient_microvolt_per_K": {"300 K": [-8, -8, -14, -35], "600 K": [-14, -16, -29, -64], "900 K": [-24, -25, -43, -85]}, "seebeck_coefficient_with_scattering_by_density_of_states_microvolt_per_K": {"300 K": [-19, -19, -22, -8], "600 K": [-20, -21, -23, -3], "900 K": [-12, -13, -16, -4]}, "seebeck_coefficient_by_axis_microvolt_per_K": {"a": {"300 K": [-15, -15, -19, -33], "600 K": [-30, -31, -41, -62], "900 K": [-48, -49, -61, -84]}, "b": {"300 K": [-2, -3, -10, -28], "600 K": [2, 1, -15, -52], "900 K": [8, 6, -13, -69]}, "c": {"300 K": [-2, -2, -9, -44], "600 K": [-8, -9, -26, -77], "900 K": [-23, -25, -46, -100]}}, "conductivity_over_relaxation_time_1e18_per_ohm_m_s": {"300 K": [29, 29, 31, 94], "600 K": [32, 32, 34, 92], "900 K": [37, 37, 39, 89]}, "conductivity_over_relaxation_time_by_axis_1e18_per_ohm_m_s": {"a": {"300 K": [38, 38, 42, 130], "600 K": [41, 42, 45, 130], "900 K": [47, 47, 51, 120]}, "b": {"300 K": [27, 27, 28, 69], "600 K": [30, 30, 31, 68], "900 K": [35, 35, 36, 66]}, "c": {"300 K": [22, 22, 22, 82], "600 K": [24, 24, 25, 80], "900 K": [28, 28, 30, 78]}}, "undoped_seebeck_coefficient_microvolt_per_K": {"300 K": -8, "600 K": -14, "900 K": -23}, "undoped_seebeck_coefficient_with_scattering_by_density_of_states_microvolt_per_K": {"300 K": -19, "600 K": -20, "900 K": -12}, "undoped_seebeck_coefficient_by_axis_microvolt_per_K": {"a": {"300 K": -15, "600 K": -30, "900 K": -47}, "b": {"300 K": -2, "600 K": 3, "900 K": 8}, "c": {"300 K": -2, "600 K": -7, "900 K": -23}}, "undoped_conductivity_over_relaxation_time_1e18_per_ohm_m_s": {"300 K": 29, "600 K": 32, "900 K": 37}, "undoped_conductivity_over_relaxation_time_by_axis_1e18_per_ohm_m_s": {"a": {"300 K": 38, "600 K": 41, "900 K": 47}, "b": {"300 K": 27, "600 K": 30, "900 K": 35}, "c": {"300 K": 22, "600 K": 24, "900 K": 28}}, "undoped_carriers_of_each_sign_per_cm3": {"300 K": 1.4e+20, "600 K": 1.6e+20, "900 K": 1.9e+20}, "fermi_level_above_the_conduction_band_bottom_eV": {"300 K": [0.17, 0.17, 0.21, 0.48], "600 K": [0.17, 0.17, 0.21, 0.47], "900 K": [0.17, 0.17, 0.21, 0.45]}, "conductivity_mass_in_electron_masses": {"300 K": [0.24, 0.24, 0.25, 0.3], "600 K": [0.25, 0.25, 0.25, 0.31], "900 K": [0.26, 0.26, 0.27, 0.33]}, "seebeck_mass_in_electron_masses": {"300 K": [0.54, 0.53, 0.53, 1.2], "600 K": [0.57, 0.57, 0.59, 1.1], "900 K": [0.67, 0.68, 0.71, 1.1]}, "highest_power_factor_over_relaxation_time_1e10_W_per_m_K2_s": {"300 K": 12, "600 K": 38, "900 K": 64}, "doping_at_that_power_factor_per_cm3": {"300 K": 9e+20, "600 K": 1e+21, "900 K": 1e+21}, "seebeck_coefficient_at_that_power_factor_microvolt_per_K": {"300 K": -36, "600 K": -64, "900 K": -85}, "overlap_of_these_bands_eV": 0.38}, "structure": {"origin_choice": 2, "cell": {"a": 3.516, "b": 5.369, "c": 7.551}, "sites": [["Hg", "2a", 0.25, 0.25, 0.0412], ["Ge", "2b", 0.25, 0.75, 0.6125], ["S", "2a", 0.25, 0.25, 0.6069]], "relaxed_in": "r²SCAN+rVV10", "starting_structure": "a calculated one from the Alexandria database"}, "ground_state": {"method": "r²SCAN+rVV10", "program": "dft", "energy_above_hull_meV_per_atom": 83, "magnetic_order": "none"}, "notes_on_the_results": {"notes": ["The undoped crystal's own electrons and holes change the coefficient by 10 μV/K or more up to 10²⁰ per cm³ at 300 K, up to 10²⁰ at 600 K and up to 10²⁰ at 900 K, and the second set's often at heavier doping and lower temperature too. Those values hang on the overlap, and on giving electrons and holes the same relaxation time. r²SCAN can close a real gap. HSE06 gives these bands no gap.", "The bands have an overlap of 0.38 eV, against an overlap of 0.30 eV without spin–orbit coupling. A narrow gap or an overlap can change much with the method, and these results with it.", "Within 0.3 eV of their bottom, the conduction bands have minima at a point near k = (0.47, 0.43, 0) (4 valleys). Here k is in the reciprocal axes of the conventional cell. Valleys with a barrier of under 15 meV between them count as one.", "If the real crystal has a gap, even HSE06 may leave it too narrow or closed, since the structure was relaxed without one, which can move the bonds that set it.", "The undoped values hang on the overlap, and the coefficient above all on the assumption that electrons and holes have the same relaxation time.", "The highest power factor is sought among the dopings of 10¹⁷ to 10²¹ per cm³ that give the coefficient the carriers' own sign, and leave the Fermi level within 0.5 eV of the overlap. At 600 and 900 K it is still rising at one of those limits. At 300, 600 and 900 K its coefficient is under 100 μV/K in size, so the carriers' own conduction of heat would leave a poor thermoelectric.", "The remaining notes are on the crystal's structure and ground state.", "The crystal's relaxation began in space group P2_1/m with 6 atoms in the primitive cell, and ended within 0.03 Å of the higher symmetry of space group Pmmn."]}, "run_times": {"this_property": ["r²SCAN single point, 2 runs (6 atoms): 5 s (60 k-points) and 17 s (616 k-points) on 4 vCPUs (AMD EPYC).", "r²SCAN single point with band energies, 2 runs (6 atoms, 320 k-points): 11 s (bands at 421 k-points) and 21 s (bands at 1,436 k-points) on 16 vCPUs (AMD EPYC).", "r²SCAN single point with band energies (6 atoms, 320 k-points, bands at 29 k-points): 12 s on 4 vCPUs (AMD EPYC).", "r²SCAN+SOC single point with band energies, 3 runs (6 atoms, 360 k-points): from 19 s (bands at 84 k-points) to 35 s (bands at 304 k-points) on 16 vCPUs (AMD EPYC), summing to 82 s.", "BoltzTraP2, band interpolation and Boltzmann transport (6 atoms, 6 bands, 606 irreducible k-points): 6 s on 4 vCPUs (AMD EPYC).", "BoltzTraP2, band interpolation and search for valleys (6 atoms, 6 bands, 606 irreducible k-points): 5 s on 4 vCPUs (AMD EPYC).", "Together these used 33 vCPU-minutes."]}}